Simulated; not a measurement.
{"formula": "NaBaPdH3", "space_group": "P6_3/mmc", "property": "point defect", "of": {"defect": "H vacancy"}, "method": {"name": "DD-RSH-CAM supercell at one k-point, with the atoms held where r²SCAN left them after a search in PBEsol, and corrected for its size", "program": "VASP 6.6.1, with our DFT code for the band gap and the permittivities, and pydefect 0.10.1 for the correction"}, "notes": ["Charges from +3 to −1 were calculated, in a supercell of 72 atoms whose images lie 10.5 Å apart. There, at one mean-value k-point, away from Γ, VASP relaxed nine defect structures with PBEsol, and then, with r²SCAN, the best at each charge that the defect held. A relaxation stops, often at its first step in the second functional, once it is predicted to gain under 4 meV more in the first or 8 meV in the second, and that gain is counted. One that runs out of steps may have up to 50 meV left. The size correction (after Kumagai and Oba) uses a static permittivity of 12.8 to 17.0 by axis.", "VASP then ran DD-RSH-CAM on four of the defect's structures and on the perfect cell, with the atoms held. Those are the states that were stable in r²SCAN or might become so, and the hybrid hasn't tested any other charge. The valence-band top is the perfect cell's highest level, moved by r²SCAN's step from its k-point to the true top, and the gap of 2.9 eV is DD-RSH-CAM's by our DFT code. DD-RSH-CAM's share of exact exchange falls from 100% at short range to 18% at long range, which is the inverse of the crystal's electronic permittivity, and is half way between at 0.4 Å. Where a band edge is made of d levels whose shell isn't full, DD-RSH-CAM's gap can be far too wide: by 1 to 3 eV in the monoxides from MnO to NiO (Liu et al., 2020, J. Phys.: Condens. Matter 32, 015502). In our tests it is 0.7 eV too wide in TiO₂, whose shell is empty, and in LiCoO₂, whose cobalt has no moment, it is 6.5 eV where HSE06 gives 4.2.", "The remaining notes are on the crystal's structure and ground state.", "The gap in r²SCAN is typically 20 to 30% too narrow, by our tests."], "values": {"host_band_gap_eV": 2.91, "stable_charges": null, "transition_levels": [{"charges": "+1/0", "above_valence_band_eV": null, "below_conduction_band_eV": null}, {"charges": "0/-1", "above_valence_band_eV": null, "below_conduction_band_eV": null}]}, "structure": {"cell": {"a": 6.066, "c": 6.055}, "sites": [["Na", "2a", 0, 0, 0], ["Ba", "2c", "1/3", "2/3", 0.25], ["Pd", "2d", "1/3", "2/3", 0.75], ["H", "6h", 0.8312, 0.6624, 0.25]], "relaxed_in": "r²SCAN", "starting_structure": "a calculated one from the Materials Project"}, "ground_state": {"method": "r²SCAN", "program": "our DFT code", "energy_above_hull_meV_per_atom": 0, "magnetic_order": "none"}, "notes_on_the_results": {"notes": ["A charge of +3 isn't counted, since its last carriers are probably the band's own, which only so small a cell holds near the defect.", "As the Fermi level rises through the gap, the defect's charge seems to go from +3 to +1, then 0, then −1. (+3/+1) isn't settled: at a charge of +2, its electron might trap itself in so polar a crystal, and no distortion that would trap it was calculated. Whatever that state's energy, the charges +3 and +1 cross 0.42 eV above the valence-band top and 2.49 eV below the conduction-band bottom. The charge of +1 may not be stable at all, since the state at a charge of +2 may lie lower. (+1/0) isn't settled, and came out 1.71 eV above the valence-band top and 1.21 eV below the conduction-band bottom. (0/−1) isn't settled, and came out 2.36 eV above the valence-band top and 0.56 eV below the conduction-band bottom.", "Counting from the valence-band top, the study from r²SCAN's energies, in HSE06's gap of 2.3 eV, has (+1/0) at 1.32 eV; (0/−1) at 1.86 eV. That puts (+1/0) 1.02 eV and (0/−1) 0.48 eV below HSE06's conduction-band bottom.", "At a charge of +1, its nearest Pd (at first 1.73 Å away) moves about 0.4 Å outwards. At a charge of 0, with one unpaired electron and 57% of the atoms' spin on one Pd and four Ba, its nearest Pd (at first 1.73 Å away) moves about 0.3 Å outwards. At a charge of −1, its nearest Pd (at first 1.73 Å away) moves about 0.1 Å inwards. At a charge of +3, its nearest Pd (at first 1.73 Å away) moves about 0.45 Å outwards."], "on_the_method": {"known_error": "This sort of defect wasn't checked systematically, but donors' levels deeper than 0.1 eV were 0.4 eV from measured ones on average, and anion vacancies' 0.2 eV."}}, "run_times": {"this_property": ["Our DFT code, r²SCAN DFPT permittivity and Born charges with their ground state (12 atoms, 5×5×5 k-mesh, further k-points of its own for the field's response): 14 s on 16 vCPUs (AMD EPYC).", "Our DFT code, RPA@r²SCAN dielectric matrix at one q-point with its ground state (12 atoms, 2×2×2 k-mesh, 805 empty bands, 150 eV screening cutoff): 17 s on 16 vCPUs (AMD EPYC).", "Our DFT code, DD-RSH-CAM single point (12 atoms, 4×4×4 k-mesh): 28 s on 16 vCPUs (AMD EPYC).", "Our DFT code, DD-RSH-CAM's screened stand-in single point with band energies (12 atoms, 4×4×4 k-mesh, bands at 4 k-points): 73 s on 16 vCPUs (Intel Xeon).", "Our DFT code, r²SCAN single point (12 atoms, 4×4×4 k-mesh): 6 s on 4 vCPUs (AMD EPYC).", "Our DFT code, HSE06 single point with band energies (12 atoms, 4×4×4 k-mesh, bands at 4 k-points): 49 s on 16 vCPUs (AMD EPYC).", "Our DFT code, r²SCAN single point with band energies (12 atoms, 5×5×5 k-mesh, bands at 4 k-points): 8 s on 4 vCPUs (AMD EPYC).", "Our DFT code, r²SCAN DFPT Γ-point phonons, permittivity and Born charges with their ground state (12 atoms, 5×5×5 k-mesh, further k-points of its own for the field's response): 33 s on 16 vCPUs (AMD EPYC).", "Our DFT code, r²SCAN DFPT Γ-point phonons with their ground state (12 atoms, 7×7×7 k-mesh): 29 s on 16 vCPUs (AMD EPYC).", "pydefect, finite-size charge corrections, 12 runs: 2 to 3 s each on 4 vCPUs (AMD EPYC), summing to 29 s.", "Its runs, timed or not, include those on the perfect crystal, and the semilocal search for the defect's structures."]}}